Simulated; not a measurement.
{"film": "amorphous In–Zn oxide (In:Zn = 1:3)", "defect": "one F in place of an O", "series": "F atoms in place of O in amorphous In–Zn oxide (In:Zn = 1:3), from site to site", "method": "Plane-wave PAW DFT in our DFT code, at the one k-point (¼, ¼, ¼) and at the film's own fixed lattice. r²SCAN found the structures, with the middle of a smooth cutoff at 330 eV in the searches and then at 540 eV. HSE06, DD-PBE0 and HISS are single points at those structures, at 510 eV. DD-PBE0 has 1/ε∞ = 0.252 of exact exchange, by the film's calculated ε∞, and HISS is a double range-separated hybrid. An even number of electrons was relaxed without spin, and then tested for a lower magnetic state in r²SCAN, but not in the hybrids. \"HSE06, relaxed\" is no single point, but has each structure converged again in HSE06. At each charge DFT relaxed starting structures about the site. Where a first round of those gave a form of the wanted sort, with an even number of electrons, a learned potential proposed more. The lowest form of that sort was taken, which needn't be the lowest in the cell. Where hops were searched, it then settled, step by step, into any lower minimum that it reaches with its charge kept, either over less than 0.2 eV or, if that minimum is no hop away, by a way no higher than its lowest hop. The film wasn't annealed about it. At +1 it's the ion F⁻ at the chosen O's site, or within 2.5 Å of it. At −1, r²SCAN searched for a form that traps two further electrons on metals, of which one lies within 4.2 Å of that site or of the ion. Where there is none, or the level (+1/−1) lies over the conduction edge, it's a shallow donor as far as this search shows, and any such trap is at most metastable. Its starts had the ion at or beside its site, so that form and level are for an ion that has had no time to diffuse away. Parting into a neutral vacancy and a distant ion is often lower, and is estimated apart, where both were calculated. That adds the vacancy's formation energy to that of the added ion that is its cell's lowest in r²SCAN, with no interaction or barrier. Charge 0 wasn't searched, since all three traps of one electron that we tested gave it to the band in a larger cell. A formation energy has the Fermi level at the same method's conduction edge, counts F from ½F₂ and O from ½O₂ at rest, and has Kumagai and Oba's correction for a charge's images. A level (q/q′) is the Fermi level at which those charges' lowest forms tie. Unless they say otherwise, levels are counted from the same method's conduction edge in the perfect cell, with its atoms at rest, so a positive one is in the band. The valence edge is that cell's highest filled level, and a level under it means that the holes would rather be in the band. Two charges' forms may lie at different places, and what is calculated from both then includes the energy of that move. The edges are from a 2×2×2 mesh through Γ. Electrons that spread over more than a quarter of the atoms are the band's, and give no value. Atoms' charges and spins, lengths and harmonic wavenumbers are r²SCAN's, the last with all but the defect's own atoms held. A free energy adds the ideal gases, those atoms' modes and an O₂'s spin states, less the chosen O's three modes for each O of the film that those atoms include or replace, and no other change in the film's vibrations or edges. To see whether the glass itself had relaxed, each of r²SCAN's forms was undone and relaxed, which can miss a gain. A form one hop away wasn't, and may include one. It's the end of a hop that was recorded, and others may end lower. In, Ga and Zn count as bonded to O, F or N within 2.65, 2.35 and 2.5 Å, and to Cl within 0.35 more. Two anions are bonded within 2.1 Å, or 2.3 with Cl. A metal's count of O leaves out an added O₂. Its bond to O is broken or made if it passes that length by 0.15 Å on both sides. Coordinates are in Å from the middle of the defect's anions, or from the O that has most of a lone hole, as are a form's distances to the chosen site and to other forms. The film's change leaves out any atom that is added or taken out, with its bonds.", "film's_making": "The film is modelled by 7 cubic, periodic and stoichiometric cells of 153 atoms, with no surface and no hydrogen of their own. A learned potential cooled each from a melt, at 30 K/ps from 1,900 to 700 K, at no pressure. Most compositions were cooled more slowly, but those like this one then tend to crystallise. 3 more of this film's cells were dropped for beginning to crystallise. r²SCAN relaxed the cells to zero pressure, though a cube keeps a shear stress of about 1 GPa, and aged them: it put a vacancy (neutral, and +2) or a proton at each O, or a hydride beside each metal atom, relaxed, undid that and relaxed again, and kept any form that was over 0.04 eV lower with no O–O or metal–metal bond. A wider search can still find lower ones. A sputtered or ALD film isn't made so, and its structure may differ.", "known_errors": "At 30 sites of ten such defects in three compositions, r²SCAN's search was repeated with up to twice the starts and other random shakes. Of their 55 forms, 51 kept their energy within 0.05 eV. The other four differed by 0.3 to 0.5 eV (20 to 35% of r²SCAN's mean gap), two each way, so a search can miss a lower form. The two that fell were among the five traps beside F or Cl, so the level (+1/−1) may well be too high, there by 0.15 eV. In cells four times as large, relaxed again in r²SCAN at the lower cutoff and with no new search, 55 formation energies moved by 0.13 eV, and 39 levels by 0.12 (root mean squares; both about 9% of that gap). Those of charged added O, of two holes and of two trapped electrons moved by up to 0.5. At the same structures, 16 r²SCAN levels differed in VASP by 0.04 eV, and 47 formation energies by 0.08 (root mean squares; 3 and 6% of that gap). From each method's conduction edge, 27 two-electron levels of added O, and of N, F or Cl in an O's place, lay on average 0.60 eV higher in r²SCAN than in the RPA with G₀W₀'s edge, and 0.42 higher in HSE06 (20 and 14% of G₀W₀'s gap). DD-PBE0's and HISS's differed from the RPA's by 2 and 4% of it (root mean squares).", "lab_check": "No energy or level of this defect in an amorphous film was compared with a measurement, so those and their trends with composition are unchecked. In crystals, the enthalpies of making ZnF₂ and GaF₃ from their metals' oxides and F₂, with O₂ given off, were compared with measured ones, at 298 K and with r²SCAN's harmonic modes. HSE06's were 2.5% off (0.05 eV for each F; a root mean square), within our bar of 0.2 eV, r²SCAN's and DD-PBE0's 3%, and HISS's 6%. In crystalline In₂O₃ and ZnO, r²SCAN's search found no form that traps further electrons. That agrees with measured films of In₂O₃ and (Mg,Zn)O, in which F is a shallow donor, though most of their F gives no carrier. HSE06's gap of amorphous InGaZnO₄ is 21% under measured ones, and DD-PBE0's and HISS's are 8 to 9% over.", "cell": {"atoms": "In18 Zn54 O81", "side_Å": 12.39, "film's_density_g/cm³": 6.03}, "site": "cell 3, site 77 (In2Zn2), an O that was chosen at random, apart from its cell's others", "that_O_in_the_perfect_film": {"its_metals_(and_how_many_O_each_has)": "Zn at 1.92 Å (4 O), Zn at 2.15 Å (5 O), In at 2.17 Å (5 O), In at 2.43 Å (6 O)", "Bader_charge_e": -1.28, "electron's_potential_energy_over_the_mean_at_O_eV": 0.11, "atoms_within_3.5_Å_of_it_xyz": "O 0.00 0.00 0.00; Zn -0.23 -0.65 1.79; Zn -2.07 -0.58 -0.14; In 1.43 -1.32 -0.94; In 1.85 1.26 0.93; Zn -0.82 2.44 -0.18; O -2.41 1.43 0.17; O 0.86 0.69 2.67; O 2.73 -0.72 0.63; O 1.23 0.01 -2.62; O -1.96 -1.06 -2.12; Zn -0.68 0.07 -3.09; O 0.33 -3.05 -0.90; O 0.71 3.01 1.05; O 0.53 -2.35 2.30; O -2.11 -2.60 0.29; Zn -0.42 -3.31 0.95; O 0.27 3.04 -1.70"}, "cell's_gap_eV": {"r²SCAN": 0.96, "HSE06": 2.08, "DD-PBE0": 2.78, "HISS": 2.95, "HSE06, relaxed": 2.13}, "calculated_static_permittivity_in_the_correction": 13.3, "charges": [{"charge": "+1", "starting_structures": "25", "it_is": "a fluoride ion", "its_anions": [{"atom": "F", "its_metals_(and_how_many_O_each_has)": "Zn at 1.96 Å (3 O), Zn at 2.26 Å (4 O), In at 2.34 Å (4 O)", "Bader_charge_e": -0.8}], "from_the_chosen_site_Å": 0.13, "film's_change": {"furthest_move": "Zn by 0.45 Å", "bonds_broken": "1 Zn–O", "bonds_made": "1 Zn–O"}, "atoms_within_3.5_Å_xyz": "F 0.00 0.00 0.00; Zn -0.13 -0.55 1.88; Zn -2.20 -0.51 -0.11; In 1.67 -1.23 -1.08; In 1.99 1.52 0.95; O -2.33 1.51 0.19; O 1.19 0.18 -2.54; O 2.74 -0.43 0.51; Zn -0.85 2.70 -0.21; O 0.89 0.88 2.60; O -1.94 -0.92 -2.09; O 0.43 -2.85 -0.91; Zn -0.67 0.23 -3.07; O -2.04 -2.46 0.31; O 0.61 -2.24 2.32; Zn -0.33 -3.15 0.93; O 0.72 3.17 0.99", "its_own_atoms'_wavenumbers_cm⁻¹": [372, 258, 169], "formation_energy_eV": {"r²SCAN": -1.44, "HSE06": -1.27, "DD-PBE0": -0.97, "HISS": -1.01, "HSE06, relaxed": -1.24}, "of_which_the_images'_correction_in_r²SCAN_eV": 0.1, "to_add_for_a_free_energy_eV": {"against": "1 bar of F₂ and 0.2 bar of O₂", "100 °C": -0.06, "250 °C": -0.09, "400 °C": -0.11}}, {"charge": "−1", "starting_structures": "37, of which 37 shared their charge with a band, or had no bond to hold it", "no_form": "r²SCAN found none here, and the hybrids weren't tried."}], "levels_from_the_conduction_edge_eV": "None was found: in r²SCAN no form kept further electrons at the defect, so there it's probably a shallow donor.", "formation_energy_of_this_site's_bare_vacancy,_before_any_settling_elsewhere,_by_charge_eV": {"+2": {"r²SCAN": 2.88, "HSE06": 3.07, "DD-PBE0": 3.71, "HISS": 4.08, "HSE06, relaxed": 3.11}, "0": {"r²SCAN": 3.41, "HSE06": 3.2, "DD-PBE0": 3.23, "HISS": 3.64, "HSE06, relaxed": 3.2}}, "energy_of_filling_it_from_½F₂,_with_electrons_at_the_conduction_edge_eV": {"from charge 0 to +1": {"r²SCAN": -4.85, "HSE06": -4.48, "DD-PBE0": -4.2, "HISS": -4.65, "HSE06, relaxed": -4.44}, "from charge +2 to +1": {"r²SCAN": -4.32, "HSE06": -4.35, "DD-PBE0": -4.68, "HISS": -5.09, "HSE06, relaxed": -4.35}}, "if_it_parts_into_that_vacancy_and_a_distant_ion": {"added_ions_compared_in_this_cell": 2, "formation_energy_of_the_lowest_at_−1_eV": {"r²SCAN": -2.85, "HSE06": -2.81, "DD-PBE0": -3.14, "HISS": -3.51, "HSE06, relaxed": -2.82}, "its_sum_with_the_neutral_vacancy's_eV": {"r²SCAN": 0.55, "HSE06": 0.39, "DD-PBE0": 0.09, "HISS": 0.13, "HSE06, relaxed": 0.37}, "level_(+1/−1)_with_that_sum,_from_the_conduction_edge_eV": {"r²SCAN": 1.0, "HSE06": 0.83, "DD-PBE0": 0.53, "HISS": 0.57, "HSE06, relaxed": 0.81}, "note": "The bare vacancy is shallow in r²SCAN, so the band may take its electrons."}, "note_on_the_runs": "A run of rough relaxations has up to four, with the time of all and the steps of the longest.", "run_times": ["rough r²SCAN relaxations of a search, in our DFT code, 18 runs (153 atoms): 58 to 1,225 s each on 4 vCPUs (AMD EPYC, Intel Xeon).", "relaxations with a learned potential, and not DFT (153 atoms): 6 s on one shared H100.", "r²SCAN relaxation and single point, in our DFT code (153 atoms): 159 s on 8 vCPUs (Intel Xeon).", "single points in HSE06, DD-PBE0, HISS, with the search for lower states, in our DFT code (153 atoms): 52 s on one H100.", "HSE06 relaxation and single point, in our DFT code (153 atoms): 26 s on one H100.", "r²SCAN force constants by finite differences, in our DFT code, 2 runs (153 atoms): 165 to 181 s each on 8 vCPUs (AMD EPYC).", "the molecule F₂ in each method, with its modes, in our DFT code (2 atoms): 129 s on 8 vCPUs (AMD EPYC).", "the molecule O₂ in each method, in our DFT code (2 atoms): 72 s on one H200.", "rough r²SCAN relaxations of a search, in our DFT code (153 atoms): 44 s on 8 vCPUs (AMD EPYC).", "r²SCAN relaxation and single point, in our DFT code (153 atoms): 11 s on one H200.", "single points in HSE06, DD-PBE0, HISS, with the search for lower states, in our DFT code (153 atoms): 33 s on one H200.", "HSE06 relaxation and single point, in our DFT code (153 atoms): 17 s on one H200.", "single points in r²SCAN, HSE06, DD-PBE0, HISS, with the search for lower states, in our DFT code (153 atoms): 92 s on one H200.", "single points in HSE06, with the search for lower states, in our DFT code (153 atoms): 29 s on one H200."]}